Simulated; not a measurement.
{"formula": "Na2UNpN4", "space_group": "P2/m", "property": "band gap", "method": {"name": "HSE06, without phonons or spin–orbit coupling", "program": "dft", "known_error": "We have no test on such magnets, and in our tests on four magnetic dioxides of actinides HSE06 missed the measured gap by 0.3 eV on average."}, "notes": ["Whether the gap is direct is judged in the zone of the magnetic cell, which is twice as large as the crystal's primitive cell and folds its bands.", "HSE06 with spin–orbit coupling isn't set up here for magnets.", "The remaining notes are on the crystal's structure and ground state.", "A partly filled 5f shell has several states in r²SCAN, and a calculation can end in one that is up to 0.1 eV per atom above the lowest, with another gap and another ranking of the magnetic orders. In our tests against measurement, r²SCAN bound U₂N₃ too strongly, by 0.12 to 0.15 eV per atom, though it had UN's formation energy right.", "The ground state's moments on uranium and neptunium are the spins alone, without the orbital moments that spin–orbit coupling brings. The real moments on uranium and neptunium, and their order, may be quite different, or they may vanish.", "r²SCAN puts the filled 5f levels of uranium and neptunium too high and the empty ones too low, so the real gap may be much wider than r²SCAN's.", "r²SCAN can choose the wrong magnetic order, or give one to a crystal that really has none."], "caution": "Some of these results are doubtful; see the notes after them.", "structure": {"cell": {"a": 5.975, "b": 3.487, "c": 6.119, "beta": 110.55}, "sites": [["Na", "1a", 0, 0, 0], ["Na", "1f", 0, 0.5, 0.5], ["U", "1e", 0.5, 0.5, 0], ["Np", "1g", 0.5, 0, 0.5], ["N", "2m", 0.3136, 0, 0.7825], ["N", "2n", 0.3204, 0.5, 0.264]], "relaxed_in": "r²SCAN", "starting_structure": "a calculated one from the Alexandria database"}, "values": {"band_gap_eV": 1.3, "gap_type": "direct", "least_direct_gap_eV": 1.3, "band_gap_with_spin_orbit_eV": null}, "ground_state": {"method": "r²SCAN", "program": "dft", "energy_above_hull_meV_per_atom": 1, "band_gap_eV": 0.12, "band_gap_with_spin_orbit_eV": 0.0, "magnetic_order": "antiferromagnetic"}, "notes_on_the_results": {"notes": ["HSE06's state is the lower of two that were found with the d or f orbitals filled differently, by 8 meV per atom.", "Spin–orbit coupling, which is left out, splits the 5f bands of uranium and neptunium, and may change this gap markedly."]}, "run_times": {"this_property": ["HSE06 single point with band energies, 2 runs (16 atoms, 30 k-points, bands at 10 k-points, spin-polarised): 14 to 36 min each on 16 vCPUs.", "PBEsol+U single point, 2 runs (16 atoms, 18 k-points, spin-polarised): 56 s to 2.3 min each on 4 vCPUs (Intel Xeon).", "PBEsol+U search for the lowest filling of the orbitals (16 atoms, 18 k-points, spin-polarised, light settings): 9.8 min on 4 vCPUs (Intel Xeon).", "Together these used 14 vCPU-hours."]}}